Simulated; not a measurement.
{"material": "amorphous Si₀.₇Ta₀.₃O₂.₁₅ on GaN", "family": "amorphous insulators on GaN and silicon carbide", "design": {"channel": "GaN", "host": "Si", "guest": "Ta", "share": 0.3, "nitrogen": 0}, "what": "band alignment of amorphous Si₀.₇Ta₀.₃O₂.₁₅ on GaN(0001)", "method": "The line-up is the mean of 10 stacks in r²SCAN, and the insulator's edges are the median of 6 vibrating cells in dielectric-dependent PBE0. All were quenched with the learned potential PET-MAD. The channel's edges are HSE06's, with spin–orbit coupling. The code is our DFT code, but for the channel's lattice and spin–orbit shift and the permittivity, which are VASP's. The interfaces are abrupt, with no interlayer. A stack has a gap if r²SCAN gives it over 0.3 eV at its one k-point. The others are averaged in, and the barriers are unsound if they are the majority. The optical permittivity is from r²SCAN in VASP.", "check_against_measurements": {"summary": "Barriers for holes were compared with 18 photoemission values from three groups, mostly of simple oxides on GaN. A change of insulator within one group's values was 0.63 eV off, against 1.03 eV for predicting no change, but among the metal oxides alone it was hardly better than predicting no change. Barriers for electrons failed the same check (1.6 eV off, no better than no change), and oxynitrides, the interface's own dipole and the other properties are unchecked.", "properties": {"barrier for holes": {"bar": "missed, with an error in a change of 0.63 eV, where 0.5 was allowed and predicting no change gives 1.03", "least_change_taken_as_resolved": "0.65 eV"}}, "failed": {"barrier for electrons": "an error in a change of 1.63 eV, against a bar of 0.50 and 1.60 for predicting no change"}}, "known_limit": "Against 12 measured cases on GaN and SiC, ten of this method's conduction edges were within about 0.8 eV, as often high as low. MgO's was about 3 eV too low, and that of an oxide of Al and Ti 1.5 eV too high. So a change in the barrier for electrons between insulators was no better than predicting none.", "caveats": ["By our own rule, a cell is partly crystallised if its cations' strongest Bragg peak is over half a perfect crystal's. Glassy ones have 0.15 to 0.4 of it, and some lie between.", "The hybrid's gaps of these glasses can miss those of real films by about 2 eV either way. Silica's is 9.9 eV against a measured 8.9 (Afanas'ev and Stesmans, 2000), and MgO's barriers on GaN are 2.3 eV for holes and 0.1 for electrons, against a measured 1.2 and 2.8 (Supardan and colleagues, 2019)."], "against_photoemission": "This very pair wasn't compared. In the check's SiO₂ on GaN, the barrier for holes is within 0.1 eV of the median of 2 series of measurements (whose values span 1.2 eV). This design may miss by another amount.", "percent_of_stacks_with_a_gap": 100.0, "channel_gap_ev": 3.154, "values": {"electron_barrier_ev": 2.6, "hole_barrier_ev": 2.281, "insulator_gap_ev": 8.036, "density_g_cm3": 3.648, "optical_permittivity": 2.543}, "standard_errors_of_sampling": {"electron_barrier_ev": 0.185, "hole_barrier_ev": 0.182, "insulator_gap_ev": 0.074, "density_g_cm3": 0.043, "optical_permittivity": 0.04}, "partly_crystallised_but_counted_with_the_rest": {"stacks": "0 of 10", "cells_of_the_glass": "0 of 6"}, "definitions": "The barrier for holes is the channel's valence edge less the insulator's, and that for electrons is the insulator's conduction edge less the channel's. By our own rule, the glass's valence edge passes over one filled level for every 20 anions, which in oxides usually puts it 0.2 to 0.7 eV under the highest, and with nitrogen can put it further. Its conduction edge passes over up to as many empty levels that are spread over fewer than ten atoms.", "run_times": ["r²SCAN and HSE06 on the channel's crystal in our DFT code (4 atoms): 11 s on 16 vCPUs (Intel Xeon).", "melt, quench and vibrations of the glass with PET-MAD, 6 runs (107 atoms): 2,480 to 3,565 s each on 4 vCPUs (AMD EPYC).", "r²SCAN relaxation of the glass in our DFT code, 6 runs (107 atoms): 156 to 542 s each on 16 vCPUs (Intel Xeon).", "levels of the glass in our DFT code, once with HSE06 and twice with dielectric-dependent PBE0, 6 runs (107 atoms): 221 to 719 s each on 16 vCPUs (AMD EPYC, Intel Xeon).", "melt and quench of the insulator on the channel with PET-MAD, 10 runs (303 atoms): 1,310 to 4,990 s each on 16 vCPUs (AMD EPYC).", "r²SCAN relaxation of the stack in our DFT code, 10 runs (393 atoms): 398 to 1,501 s each on 16 vCPUs (AMD EPYC, Intel Xeon)."]}